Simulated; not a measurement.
{"formula": "RhPd14Ag", "space_group": "Amm2", "property": "relaxed structure and formation energy", "method": {"name": "r²SCAN", "program": "dft", "known_error": "On alloys and other crystals with few anions or none in our tests, it missed measured formation enthalpies by 0.05 eV per atom and volumes by 1.5% on average. Its competing phases and elements may have used any of our builds. Put on one zero, their energies agreed within 0.13 meV per atom in nine of ten, but about one magnetic run in fifty ended in another state."}, "notes": ["A learned potential took the relaxation's first steps, and DFT finished it. No distortion of lower symmetry was looked for, except any that an order of spins or orbitals brings, so the crystal may be unstable against one.", "The hull is built from a list of measured and predicted phases of these elements, in the same method. Most of those were relaxed by a learned potential and then loosely by DFT, which in a few left the potential's cell as it was.", "In our tests the cohesive energies of 22 transition metals missed by 0.4 eV per atom on average, and a compound carries its elements' errors in proportion.", "The states at the Fermi level are averaged over about 0.1 eV.", "A label such as Pd1 counts that element's sites, in the structure's order.", "The formation energy is relative to fcc Rh, fcc Pd (ferromagnetic in r²SCAN, unlike the real metal; the moments lower that metal by about 10 meV per Pd atom) and fcc Ag.", "Our list of phases has no other structure of this formula, so none was compared.", "The calculation leaves out spin–orbit coupling, which is strong on Rh, and can change or remove the moments, and with them the order and any gap.", "r²SCAN can give a metal moments that are too large, or that the real one lacks, and can choose the wrong order."], "values": {"formation_energy_eV_per_atom": 0.032, "energy_above_hull_meV_per_atom": 41, "cohesive_energy_eV_per_atom": 4.08, "band_gap_eV": 0.0, "states_at_fermi_level_per_eV_per_atom": 1.11, "unenhanced_sommerfeld_coefficient_mJ_per_K2_per_mol_of_atoms": 2.61, "density_g_per_cm3": 11.71, "volume_Å3_per_atom": 15.07, "magnetic_order": "ferromagnetic", "kind_of_order_is_decided_in_this_method": true, "net_moment_μB_per_formula_unit": 6.91, "dimensions_of_bonding": 3, "is_polar": true, "nearest_neighbours_Å": {"Pd–Pd": 2.74, "Rh–Pd": 2.75, "Pd–Ag": 2.76}, "neighbours": {"Rh": "10 Pd (2 at 2.75 and 8 at 2.77 Å) and 2 Ag at 2.77 Å [anticuboctahedron]", "Pd1, Pd2 and Pd6": "12 Pd at 2.76 to 2.80 Å [anticuboctahedron]", "Pd3": "1 Rh at 2.75 Å and 11 Pd at 2.75 to 2.80 Å [cuboctahedron]", "Pd4": "11 Pd at 2.76 to 2.79 Å and 1 Ag at 2.79 Å [cuboctahedron]", "Pd5": "8 Pd (3 at 2.76, 3 at 2.77 and 2 at 2.79 Å), 2 Ag at 2.76 and 2.77 Å and 2 Rh at 2.77 Å [anticuboctahedron]", "Pd7": "10 Pd at 2.74 to 2.79 Å, 1 Rh at 2.77 Å and 1 Ag at 2.78 Å [cuboctahedron]", "Ag": "10 Pd at 2.76 to 2.79 Å and 2 Rh at 2.77 Å [anticuboctahedron]"}, "lowest_mixture_of_other_formulas": [{"formula": "Pd", "share_of_atoms": 0.812}, {"formula": "PdAg", "space_group": "R-3m", "share_of_atoms": 0.125, "formation_energy_eV_per_atom": -0.076, "structure_is_from": "the Materials Project"}, {"formula": "Rh", "share_of_atoms": 0.062}], "energy_above_that_mixture_meV_per_atom": 41}, "structure": {"cell": {"a": 9.089, "b": 5.533, "c": 9.59}, "sites": [["Rh", "2a", 0, 0, 0], ["Pd", "2b", 0.5, 0, 0.1674], ["Pd", "2b", 0.5, 0, 0.6681], ["Pd", "4c", 0.247, 0, 0.835], ["Pd", "4c", 0.2523, 0, 0.3337], ["Pd", "4d", 0, 0.2496, 0.2502], ["Pd", "4e", 0.5, 0.2497, 0.9176], ["Pd", "8f", 0.2489, 0.2479, 0.0839], ["Ag", "2a", 0, 0, 0.4996]], "relaxed_in": "r²SCAN", "before_relaxation": {"source": "a calculated one from the Alexandria database", "space_group": "Amm2", "cell": {"a": 9.185, "b": 5.589, "c": 9.639}, "sites": [["Rh", "2a", 0, 0, 0], ["Pd", "2b", 0.5, 0, 0.1655], ["Pd", "2b", 0.5, 0, 0.6656], ["Pd", "4c", 0.2474, 0, 0.8337], ["Pd", "4c", 0.2522, 0, 0.3325], ["Pd", "4d", 0, 0.2491, 0.2506], ["Pd", "4e", 0.5, 0.2497, 0.9154], ["Pd", "8f", 0.2492, 0.2479, 0.0827], ["Ag", "2a", 0, 0, 0.5002]]}}, "run_times": {"relaxation_and_ground_state": ["The learned potential PET-MAD, first guess at the structure, which DFT may not use (16 atoms): 10 s on 4 vCPUs (AMD EPYC).", "r²SCAN single point, 2 runs (16 atoms): 60 s (48 k-points, spin-polarised) and 62 s (180 k-points, light settings) on 4 vCPUs (Intel Xeon).", "r²SCAN single point, 7 runs (spin-polarised): from 31 s (16 atoms, 180 k-points, light settings) to 3.9 min (64 atoms, 48 k-points, light settings) on 16 vCPUs (Intel Xeon), summing to 13 min.", "r²SCAN relaxation (16 atoms, 180 k-points, spin-polarised, 5 steps): 96 s on 16 vCPUs (Intel Xeon).", "r²SCAN single point, 4 runs (32 atoms, spin-polarised): from 2.1 min (90 k-points, light settings) to 28 min (324 k-points) on 16 vCPUs (Intel Xeon), summing to 34 min.", "r²SCAN relaxation (32 atoms, 96 k-points, spin-polarised, 4 steps): 29 min on 16 vCPUs (Intel Xeon).", "r²SCAN single point with band energies (16 atoms, 1,008 k-points, bands at 188 k-points, spin-polarised): 4.8 min on 16 vCPUs (Intel Xeon).", "Together these used 22 vCPU-hours."]}}